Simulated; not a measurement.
{"formula": "KYGeS4", "space_group": "P2_1", "property": "dielectric response", "method": {"name": "r²SCAN perturbation theory for the field, and r²SCAN+rVV10 finite displacements for the vibrations, at 0 K", "program": "dft", "known_error": "In our tests against measurements, in r²SCAN, electronic permittivities of main-group and closed-shell compounds were typically 4% too high (65 crystals), and static ones under 20 were 4% off (85, mostly measured at room temperature)."}, "notes": ["The indices and the reflectance, at normal incidence, hold well below the gap and above the vibrations, and the polarisability is by Clausius and Mossotti's relation. A single permittivity is a mean over directions, and the single index and the reflectance follow from the mean electronic permittivity. The principal indices are listed lowest first, and the birefringence is their spread.", "Tensors have x along a and y in the plane of a and b, and a Born tensor is that of the atom at its site's listed position, with a row for each direction of the field. An element's sites are numbered in the structure's order.", "The listed frequencies are harmonic, at Γ and transverse, with each degenerate set given once. Stability away from Γ wasn't calculated.", "The static permittivity is for a cell that keeps its shape, so it leaves out any part from a piezoelectric strain.", "The remaining notes are on the crystal's structure and ground state.", "The gap in r²SCAN+rVV10 is typically 20 to 30% too narrow, by our tests."], "values": {"static_permittivity": 9.38, "electronic_permittivity": 4.54, "ionic_permittivity": 4.84, "refractive_index": 2.13, "principal_refractive_indices": [1.95, 2.191, 2.24], "birefringence": 0.291, "reflectance_below_the_gap": 0.13, "electronic_polarisability_Å3_per_formula_unit": 22.5, "static_permittivity_tensor": [[11.0, 0, -0.08], [0, 10.8, 0], [-0.08, 0, 6.35]], "electronic_permittivity_tensor": [[5.02, 0, -0.06], [0, 4.8, 0], [-0.06, 0, 3.8]], "born_charges_e": [{"site": "K", "mean": 1.35, "tensor": [[1.15, 0.01, -0.01], [-0.01, 1.16, 0], [-0.09, -0.02, 1.73]]}, {"site": "Y", "mean": 3.33, "tensor": [[4.32, 0.04, -0.23], [0, 3.52, -0.08], [0.11, 0.17, 2.13]]}, {"site": "Ge", "mean": 2.35, "tensor": [[2.97, 0.04, 0], [-0.01, 2.51, 0.38], [-0.29, 0.01, 1.57]]}, {"site": "S1", "mean": -1.79, "tensor": [[-2.21, 0.39, -0.2], [0.38, -1.8, -0.37], [-0.15, -0.17, -1.36]]}, {"site": "S2", "mean": -1.73, "tensor": [[-2.34, 0.08, 0.15], [0.12, -1.1, 0.04], [0.3, 0.12, -1.74]]}, {"site": "S3", "mean": -1.74, "tensor": [[-1.93, 0.06, 0.06], [-0.07, -2.08, 0.2], [0.04, 0.06, -1.2]]}, {"site": "S4", "mean": -1.77, "tensor": [[-1.97, 0.02, 0.23], [-0.11, -2.21, 0.3], [0.08, 0.19, -1.14]]}], "infrared_active_frequencies_cm-1": [74, 77, 80, 81, 89, 92, 97, 106, 112, 115, 124, 130, 134, 137, 141, 149, 154, 162, 165, 178, 187, 199, 202, 211, 223, 235, 240, 254, 255, 266, 282, 380, 382, 384, 388, 409, 415, 425, 427], "permittivity_that_each_adds": [0.25, 0.01, 0.12, 0.27, 0.01, 0.01, 0.03, 0.66, 0.0, 0.03, 0.04, 0.05, 0.0, 0.42, 0.19, 0.0, 0.02, 0.0, 0.71, 0.08, 0.04, 0.27, 0.21, 0.06, 0.01, 0.13, 0.62, 0.02, 0.11, 0.0, 0.06, 0.09, 0.02, 0.06, 0.0, 0.01, 0.08, 0.13, 0.0], "other_optical_frequencies_cm-1": [], "highest_polar_longitudinal_frequency_cm-1": 448}, "structure": {"cell": {"a": 6.462, "b": 6.639, "c": 8.515, "beta": 107.81}, "sites": [["K", "2a", 0.2393, 0, 0.4375], ["Y", "2a", 0.2698, 0.0158, 0.9476], ["Ge", "2a", 0.2782, 0.4812, 0.1777], ["S", "2a", 0.0667, 0.4173, 0.9247], ["S", "2a", 0.0764, 0.4787, 0.3411], ["S", "2a", 0.4717, 0.7417, 0.7773], ["S", "2a", 0.4859, 0.752, 0.2057]], "relaxed_in": "r²SCAN+rVV10", "starting_structure": "a calculated one from the Materials Project"}, "ground_state": {"method": "r²SCAN+rVV10", "program": "dft", "energy_above_hull_meV_per_atom": 0, "magnetic_order": "none"}, "notes_on_the_results": {"notes": ["Of the 4.84 that the ions add to the mean permittivity, 0.71 comes from the vibration at 165 cm⁻¹ (kinetic energy 58% Y, 21% S and 20% Ge), 0.66 from that at 106 cm⁻¹ (51% S and 37% Y) and 0.62 from that at 240 cm⁻¹ (77% S and 14% Ge). The lowest vibration that adds 0.1 or more is at 74 cm⁻¹ (82% K), and adds 0.25. The polar vibrations' mean frequency, weighted by what each adds and taken over inverse squares, is 133 cm⁻¹.", "The lowest optical vibration's kinetic energy is 82% K, and the highest one's 65% S and 34% Ge."]}, "run_times": {"this_property": ["r²SCAN+rVV10 finite-difference Γ-point phonons with their ground state (14 atoms, 48 k-points): 2.2 min on 16 vCPUs (AMD EPYC).", "r²SCAN DFPT permittivity and Born charges with their ground state (14 atoms, 48 k-points, further k-points of its own for the field's response): 24 s on 16 vCPUs (AMD EPYC).", "Together these used 42 vCPU-minutes."]}}